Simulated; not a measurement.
{"formula": "Cs7Au5O2", "space_group": "Immm", "property": "refractive index and optical absorption", "method": {"name": "r²SCAN by independent particles, moved to HSE06's gap, without excitons, local fields, phonons or spin–orbit coupling", "program": "dft", "known_error": "In our tests on 54 crystals with direct gaps over 1.2 eV, it missed the refractive index measured below the gap by 3% on average, while Abbe numbers were about a quarter too high, and absorption near the edge was often only half the measured."}, "notes": ["If p, d or f levels of Au form a band edge, spin–orbit coupling mixes them, which can brighten a weak or forbidden transition, though not one that parity forbids, and can shrink the spread between polarisations.", "The onsets share the error of HSE06's gap. In our tests on 150 semiconductors to which it gave 1 to 4 eV, HSE06 missed the measured gap by 0.3 eV on average, and was up to about 1 eV too narrow in ionic ones.", "Coordinates of k are in the reciprocal axes of the conventional cell.", "The remaining notes are on the crystal's structure and ground state.", "In an intermetallic compound, boride, carbide or silicide of a transition metal, the gap in r²SCAN can be too wide as well as too narrow.", "With spin–orbit coupling a gap in r²SCAN is usually too narrow, so it needn't be nearer the real one than the gap without."], "caution": "Some of these results are doubtful; see the notes after them.", "values": {"refractive_index_at_long_wavelengths": 2.1, "electronic_permittivity": 4.41, "refractive_index_at_589_nm": 2.26, "refractive_index_at_589_nm_by_polarisation": {"along a": 2.21, "along b": 2.22, "along c": 2.35}, "birefringence_at_long_wavelengths": 0.047, "birefringence_at_589_nm": 0.137, "abbe_number": null, "onset_of_direct_absorption_at_1_per_μm_eV": 2.5, "onset_above_band_gap_eV": 0.69, "onset_of_direct_absorption_at_10_per_μm_eV": 3.72, "direct_absorption_at_589_nm_per_μm": 0.21, "efficiency_of_an_ideal_solar_cell_0.5_μm_thick_by_direct_absorption_percent": 10.9}, "structure": {"cell": {"a": 6.03, "b": 9.663, "c": 17.235}, "sites": [["Cs", "2a", 0, 0, 0], ["Cs", "4h", 0, 0.2093, 0.5], ["Cs", "8l", 0, 0.2801, 0.1687], ["Au", "2d", 0.5, 0, 0.5], ["Au", "4i", 0, 0, 0.3133], ["Au", "4j", 0.5, 0, 0.1467], ["O", "4g", 0, 0.2918, 0]], "relaxed_in": "r²SCAN", "starting_structure": "a measured one from the Crystallography Open Database"}, "ground_state": {"method": "r²SCAN", "program": "dft", "energy_above_hull_meV_per_atom": 0, "magnetic_order": "none"}, "notes_on_the_results": {"notes": ["Every transition is moved up by 0.74 eV, which makes the least direct gap 1.87 eV, as in HSE06. The band gap in HSE06 is 1.81 eV, and without phonons nothing is absorbed between the two.", "The transition across r²SCAN's least direct gap, at the zone-boundary point k = (0, 0, 1), is forbidden or nearly so: its Kane energy 2|p|²/m is under 0.01 eV. The first transition at that point whose mean Kane energy is 1 eV or more lies 2.01 eV higher.", "Direct absorption that is under 1 per μm, but can still matter in a thick piece, begins at the least direct gap of 1.87 eV.", "Some polarisation reaches 1 per μm at 2.14 eV, and at 3.59 eV all of them do, a spread of 1.46 eV. By axis, it is first reached at 3.59 eV along a, 2.52 eV along b and 2.14 eV along c. In between, the strongest absorption falls back to 1.5 per μm, at 2.42 eV.", "Up to 9 eV, the mean ε₂, smoothed, has a peak of 7.2 at 4.3 eV.", "Light of 589 nm lies above the direct gap, so the index there is the real part of a complex one, which we haven't tested and which can change fast with the wavelength. The mean index rises by 0.1160 from 656 to 486 nm, for an Abbe number of 10.9, which doesn't count, since the crystal absorbs at or near those wavelengths.", "Sunlight (AM1.5G) offers 19.4 mA/cm² above the band gap of 1.81 eV, of which a film 500 nm thick on a mirror, with no reflection at its front, absorbs 8.0 by direct transitions. With only the radiative loss of a perfect absorber with that gap, a film's efficiency would be 10.9%.", "Spin–orbit coupling, which is left out, narrows the least direct gap by 0.10 eV, and may move the onsets by as much."]}, "run_times": {"this_property": ["HSE06 single point with band energies (14 atoms, 45 k-points, bands at 6 k-points): 46 s on 32 vCPUs (AMD EPYC).", "r²SCAN single point with independent-particle optics, 2 runs (14 atoms, 45 k-points): 29 s (1 k-point for the optics, 24 empty bands) and 12 min (86 empty bands) on 4 vCPUs (AMD EPYC).", "Together these used 76 vCPU-minutes."]}}